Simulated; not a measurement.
{"formula": "Zr4Ru3Rh", "space_group": "Pmmm", "property": "Bader charges", "method": {"name": "r²SCAN, with Bader's analysis of the density", "program": "our DFT code", "known_error": "In our tests on over 100 crystals, our DFT code's and VASP's mean charges of an element differed by 0.01 e in the median, and by about 0.3 e at most, in perchlorates, where our DFT code's match a calculation with all the electrons."}, "notes": ["A Bader charge is not an oxidation state: in a salt it's usually smaller, and in an alloy it also counts how the atoms share the space.", "Our own script averages the atoms' charges, and gives any maximum of the density on a bond between two like atoms of a non-metal or metalloid to those atoms.", "Electrons between the atoms, as in an electride, count as an atom's unless the density has a maximum there."], "values": {"mean_charges_e": {"Zr": 1.55, "Ru": -1.55, "Rh": -1.55}, "mean_basin_volumes_Å3": {"Zr": 13.2, "Ru": 21.7, "Rh": 21.5}}, "structure": {"cell": {"a": 3.277, "b": 4.609, "c": 9.214}, "sites": [["Zr", "1a", 0, 0, 0], ["Zr", "1c", 0, 0, 0.5], ["Zr", "2r", 0, 0.5, 0.2474], ["Ru", "1f", 0.5, 0.5, 0], ["Ru", "2s", 0.5, 0, 0.2511], ["Rh", "1h", 0.5, 0.5, 0.5]], "relaxed_in": "r²SCAN", "starting_structure": "a calculated one from the Alexandria database"}, "ground_state": {"method": "r²SCAN", "program": "our DFT code", "energy_above_hull_meV_per_atom": 25, "magnetic_order": "none"}, "run_times": {"this_property": ["Our DFT code, r²SCAN single point with Bader charges (8 atoms, 616 k-points): 34 s on 4 vCPUs (AMD EPYC)."]}}